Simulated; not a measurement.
{"formula": "LaRh2SbAs", "space_group": "P4/nmm", "property": "electric field gradients and quadrupole couplings", "method": {"name": "r²SCAN", "program": "dft", "known_error": "In our tests on 74 crystals, none a known magnet or with a U, 83 quadrupole couplings lay typically 10% from the measured ones, but small ones can be far off, and in four salts with nearly degenerate d orbitals Fe's Mössbauer splittings were mostly 1.6 to 3 times too large."}, "notes": ["The gradients are for atoms at rest. Vzz is the tensor's principal value of largest size. A coupling is the size of eQVzz/h, for the isotope's tabulated quadrupole moment Q (Stone, IAEA, INDC(NDS)-0833, 2021). A site's number counts its element's sites in the structure's order.", "Spin–orbit coupling is left out, which can move the gradients at and beside Sb. In our tests it moved some heavy elements' by next to nothing, and Bi's in Bi₂Se₃ by over half.", "The gradients are those of the magnetic state, whose order, uneven filling of the orbitals or slight distortion can give a site a gradient or an asymmetry that the structure's symmetry forbids. Where it makes a site's atoms differ, the largest is given. An NQR line leaves out the hyperfine field of that order, which would split it.", "The remaining notes are on the crystal's structure and ground state.", "The magnetic orders were compared without spin–orbit coupling, which is strong on Rh, and can change which is lowest."], "caution": "Some of these results are doubtful; see the notes after them.", "values": {"sites": {"La": {"Vzz_1e21_V_per_m2": -2.15, "asymmetry": 0.0, "isotope": "139La", "quadrupole_coupling_size_MHz": 10.7, "highest_NQR_line_MHz": 2.3}, "Rh1": {"Vzz_1e21_V_per_m2": -4.43, "asymmetry": 0.0}, "Rh2": {"Vzz_1e21_V_per_m2": -3.74, "asymmetry": 0.0}, "Sb": {"Vzz_1e21_V_per_m2": -1.17, "asymmetry": 0.0, "isotope": "121Sb", "quadrupole_coupling_size_MHz": 15.4, "highest_NQR_line_MHz": 4.61}, "As": {"Vzz_1e21_V_per_m2": -7.27, "asymmetry": 0.0, "Vzz_axis": "along c", "isotope": "75As", "quadrupole_coupling_size_MHz": 54.6, "highest_NQR_line_MHz": 27.3}}}, "structure": {"origin_choice": 2, "cell": {"a": 4.473, "c": 10.131}, "sites": [["La", "2c", 0.25, 0.25, 0.2679], ["Rh", "2a", 0.75, 0.25, 0], ["Rh", "2c", 0.25, 0.25, 0.6019], ["Sb", "2c", 0.25, 0.25, 0.8613], ["As", "2b", 0.75, 0.25, 0.5]], "relaxed_in": "r²SCAN", "starting_structure": "a calculated one from the Open Quantum Materials Database"}, "ground_state": {"method": "r²SCAN", "program": "dft", "energy_above_hull_meV_per_atom": 0, "magnetic_order": "antiferromagnetic", "kind_of_order_is_decided_in_this_method": false}, "notes_on_the_results": {"notes": ["By Löwdin's projections, As's p orbital along the axis of Vzz holds 1.28 electrons, and the two across it 1.13 each on average. These counts move charge from anions to cations, so they compare only between sites with like neighbours, and to about 0.03 electron. In our tests an imbalance of under 0.2 electron followed the gradient poorly.", "At La, Rh1, Rh2 and Sb, a coarser mesh of k-points may change the gradient by up to a quarter, or by 0.04 × 10²¹ V/m² where it is small.", "The remaining notes are on the crystal's structure and ground state.", "The magnetic order is undecided, since the lowest states are too close to rank with confidence. DFT often gives a metal weak moments that the real one lacks, so this one's may not be real."]}, "run_times": {"this_property": ["r²SCAN single point with electric field gradients, 2 runs (20 atoms, spin-polarised): 44 s (256 k-points) and 48 s (484 k-points) on 16 vCPUs (AMD EPYC).", "r²SCAN single point (20 atoms, 256 k-points, spin-polarised): 58 s on 16 vCPUs (AMD EPYC).", "Together these used 40 vCPU-minutes."]}}